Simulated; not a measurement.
{"formula": "Rb2BaZn2S4", "space_group": "C2/m", "property": "refractive index and optical absorption", "method": {"name": "r²SCAN+rVV10 by independent particles, moved to HSE06's gap, without excitons, local fields, phonons or spin–orbit coupling", "program": "dft", "known_error": "In our tests on 54 crystals with direct gaps over 1.2 eV, it missed the refractive index measured below the gap by 3% on average, while Abbe numbers were about a quarter too high, and absorption near the edge was often only half the measured."}, "notes": ["The onsets share the error of HSE06's gap. In our tests on 150 semiconductors to which it gave 1 to 4 eV, HSE06 missed the measured gap by 0.3 eV on average, and was up to about 1 eV too narrow in ionic ones.", "The remaining notes are on the crystal's structure and ground state.", "The gap in r²SCAN+rVV10 is typically 20 to 30% too narrow, by our tests."], "structure": {"cell": {"a": 16.341, "b": 4.109, "c": 8.309, "beta": 115.06}, "sites": [["Rb", "4i", 0.1234, 0, 0.5586], ["Ba", "2a", 0, 0, 0], ["Zn", "4i", 0.3271, 0, 0.0357], ["S", "4i", 0.2137, 0, 0.1464], ["S", "4i", 0.4715, 0, 0.2473]], "relaxed_in": "r²SCAN+rVV10", "starting_structure": "a calculated one from the Alexandria database"}, "values": {"refractive_index_at_long_wavelengths": 2.04, "electronic_permittivity": 4.16, "refractive_index_at_589_nm": 2.12, "refractive_index_at_589_nm_by_polarisation": {"nearly perpendicular to the ab plane": 2.08, "along b": 2.13, "at 8° from a": 2.14}, "birefringence_at_long_wavelengths": 0.052, "birefringence_at_589_nm": 0.057, "abbe_number": 17, "onset_of_direct_absorption_at_1_per_μm_eV": 3.33, "onset_above_band_gap_eV": 0.28, "onset_of_direct_absorption_at_10_per_μm_eV": 4.25, "direct_absorption_at_589_nm_per_μm": 0, "efficiency_of_an_ideal_solar_cell_0.5_μm_thick_by_direct_absorption_percent": 2.2}, "ground_state": {"method": "r²SCAN+rVV10", "program": "dft", "energy_above_hull_meV_per_atom": 45, "magnetic_order": "none"}, "notes_on_the_results": {"notes": ["Every transition is moved up by 0.68 eV, which makes the least direct gap 3.10 eV, as in HSE06. The band gap in HSE06 is 3.05 eV, and without phonons nothing is absorbed between the two.", "The transition across r²SCAN+rVV10's least direct gap, at Γ, is weak: its Kane energy 2|p|²/m is 0.67 eV, as a mean over polarisations. The first transition at that point whose mean Kane energy is 1 eV or more lies 0.22 eV higher.", "Some polarisation reaches 1 per μm at 3.16 eV, and at 3.58 eV all of them do, a spread of 0.42 eV. The first polarisation lies along b and the last nearly perpendicular to the bc plane, 90° apart.", "Up to 10 eV, the mean ε₂, smoothed by 0.1 eV, has peaks of 6.2 at 6.8 eV and 6.4 at 7.8 eV.", "Sunlight (AM1.5G) offers 1.6 mA/cm² above the band gap of 3.05 eV, of which a film 500 nm thick on a mirror, with no reflection at its front, absorbs 0.9. With only the radiative loss of a perfect absorber with that gap, a film's efficiency would be 2.2%."]}, "run_times": {"this_property": ["HSE06 single point with band energies (9 atoms, 48 k-points, bands at 5 k-points): 13 s on 16 vCPUs (AMD EPYC).", "r²SCAN+rVV10 single point with independent-particle optics (9 atoms, 80 k-points, 89 bands, k·p interpolation between the k-points): 63 s on 4 vCPUs (Intel Xeon).", "r²SCAN+rVV10 single point with independent-particle optics (9 atoms, 80 k-points, 1 k-point for the optics, 22 empty bands): 42 s on 4 vCPUs (Intel Xeon).", "Together these used 10 vCPU-minutes."]}}